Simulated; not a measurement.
{"formula": "Ba3SrNb2O9", "space_group": "P6_3/m", "property": "surface energy and band edges", "of": {"face": "(1 0 -1 0)", "termination": "half a plane of Ba2Sr2, with O at 0.22 Å beneath it as cut"}, "method": {"name": "r²SCAN on a slab", "program": "dft"}, "notes": ["The cut leaves half of one plane on each side, and a face that ends in a whole plane can have very different values.", "The cut breaks 17.0 Ba–O (2.69 to 3.32 Å) and 6.4 Sr–O (2.45 Å) bonds per nm², for the two new faces together.", "The slab is bare and stoichiometric. A learned potential (PET-OMat) chose its cut and starting positions, from which r²SCAN relaxed it, with its middle held.", "The remaining notes are on the crystal's structure and ground state.", "In a wide-gap oxide of Ti, V, Nb, Ta, Mo or W, the gap in r²SCAN is typically 0 to 15% below the measured edge of absorption, by our tests."], "caution": "Some of these results are doubtful; see the notes after them.", "values": {"surface_energy_J_per_m2": null, "ionisation_energy_eV": null, "electron_affinity_eV": null}, "structure": {"cell": {"a": 6.077, "c": 15.499}, "sites": [["Ba", "2a", 0, 0, 0.25], ["Ba", "4f", "1/3", "2/3", 0.122], ["Sr", "2b", 0, 0, 0], ["Nb", "4f", "1/3", "2/3", 0.654], ["O", "6h", 0.4754, 0.0425, 0.25], ["O", "12i", 0.1156, 0.354, 0.5993]], "relaxed_in": "r²SCAN", "starting_structure": "a measured one from the Crystallography Open Database", "slab": {"atoms": 90, "thickness_A": 15.8, "surface_cell": {"a": 6.08, "b": 15.5, "gamma": 90.0}}}, "ground_state": {"method": "r²SCAN", "program": "dft", "energy_above_hull_meV_per_atom": 0, "magnetic_order": "none"}, "notes_on_the_results": {"notes": ["More than 3.5 Å below the face, neighbouring atoms move 0.5 Å against each other as the slab relaxes, so it may no longer be a piece of this crystal. So its figures are unreliable, and none is given as a value."], "on_the_method": {"known_error": "None applies, since it gives no value."}}, "run_times": {"this_property": ["The learned potential PET-OMat, first guess at the structure, which DFT may not use (30 atoms): 8 s on 4 vCPUs (AMD EPYC).", "The learned potential PET-OMat, screening and relaxations of candidate slabs, 4 runs: from 1.8 min (at most 128 atoms, 1 face) to 10 min (at most 200 atoms, 2 faces) on 16 vCPUs, summing to 26 min.", "r²SCAN relaxation in a fixed cell (120 atoms, 3 k-points, cell with vacuum, 7 steps): 71 s on 16 vCPUs (AMD EPYC).", "r²SCAN single point (120 atoms, 4 k-points, cell with vacuum): 52 s on 16 vCPUs (AMD EPYC).", "r²SCAN single point, 2 runs: 26 s (30 atoms, 32 k-points) and 1.7 min (60 atoms, 16 k-points) on 4 vCPUs (Intel Xeon).", "r²SCAN relaxation in a fixed cell, 9 runs (cell with vacuum): from 30 s (60 atoms, 6 k-points, 7 steps) to 3.3 min (180 atoms, 3 k-points, 9 steps) on 16 vCPUs (AMD EPYC), summing to 15 min.", "r²SCAN single point, 11 runs (cell with vacuum): from 14 s (60 atoms, 4 k-points) to 2.1 min (180 atoms, 4 k-points) on 16 vCPUs (AMD EPYC), summing to 11 min.", "r²SCAN single point, 2 runs: 33 s (30 atoms, 40 k-points) and 40 s (60 atoms, 2 k-points, cell with vacuum) on 4 vCPUs (AMD EPYC).", "r²SCAN single point with band energies, 5 runs (cell with vacuum): from 91 s (90 atoms, 8 k-points, bands at 14 k-points) to 5.1 min (180 atoms, 4 k-points, bands at 11 k-points) on 16 vCPUs (AMD EPYC), summing to 16 min.", "r²SCAN single point with band energies, 2 runs (30 atoms, bands at 1 k-point): 17 s (18 k-points) and 18 s (32 k-points) on 4 vCPUs (AMD EPYC).", "HSE06 single point with band energies (30 atoms, 18 k-points, bands at 4 k-points): 29 s on 16 vCPUs (AMD EPYC).", "HSE06 single point, 3 runs (cell with vacuum): from 49 s (60 atoms, 2 k-points) to 4.1 min (120 atoms, 2 k-points) on 16 vCPUs (AMD EPYC), summing to 6.2 min.", "Together these used 21 vCPU-hours.", "These runs were for 5 cuts of its faces together."]}}